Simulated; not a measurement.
{"formula": "FePS", "space_group": "P2_1/c", "property": "point defect", "of": {"defect": "P vacancy"}, "method": {"name": "HSE06 supercell at one k-point, with the atoms held where r²SCAN left them after a search in PBEsol, and corrected for its size", "program": "VASP 6.6.1, with our DFT code for the band gap and the permittivities, and pydefect 0.10.1 for the correction", "known_error": "This sort of defect wasn't checked systematically, but donors' levels deeper than 0.1 eV were 0.3 eV from measured ones on average, and anion vacancies' 0.5 eV."}, "notes": ["Charges from +3 to −3 were calculated, in a supercell of 72 atoms whose images lie 10.5 Å apart. There, at one mean-value k-point, away from Γ, VASP relaxed 23 defect structures with PBEsol, and then, with r²SCAN, the best at each charge that the defect held. A relaxation stops, often at its first step in the second functional, once it is predicted to gain under 4 meV more in the first or 8 meV in the second, and that gain is counted. One that runs out of steps may have up to 50 meV left. The size correction (after Kumagai and Oba) uses a static permittivity of 27 to 31 by axis.", "VASP then ran HSE06 on six of the defect's structures and on the perfect cell, with the atoms held. Those are the states that were stable in r²SCAN or might become so, and the hybrid hasn't tested any other charge. The valence-band top is the perfect cell's highest level, moved by r²SCAN's step from its k-point to the true top, and the gap of 1.2 eV is HSE06's by our DFT code.", "Each charge's spin was chosen at a k-point that splits degenerate levels, and in PBEsol unless another came close there, so a higher one may be the true one.", "HSE06 may make the gap of a non-magnetic compound of Fe far too wide, as it does pyrite's by over 1 eV, so levels may lie nearer one edge or both than is given."], "caution": "Some of these results are doubtful; see the notes after them.", "values": {"host_band_gap_eV": 1.2}, "structure": {"cell": {"a": 5.5, "b": 5.489, "c": 5.544, "beta": 111.11}, "sites": [["Fe", "4e", 0.2235, 0.0008, 0.2075], ["P", "4e", 0.3524, 0.6264, 0.1266], ["S", "4e", 0.1596, 0.1255, 0.8162]], "relaxed_in": "r²SCAN", "starting_structure": "a calculated one from the Materials Project"}, "ground_state": {"method": "r²SCAN", "program": "our DFT code", "energy_above_hull_meV_per_atom": 37, "magnetic_order": "none"}, "notes_on_the_results": {"notes": ["A charge of +2 isn't counted, since its last carriers may belong to the host, and stay near the defect only in so small a cell. But it may be a real state of the defect.", "As the Fermi level rises through the gap, the defect's charge seems to go from +2 to −1. (+2/−1) isn't settled: at a charge of +1, a further electron may well be held like the one before it, but this method can't show by how much. Whatever that state's energy, the charges +2 and 0 cross 0.65 eV above the valence-band top and 0.54 eV below the conduction-band bottom. The charge of −1 may not be stable at all, since the state at a charge of +1 may lie lower.", "Counting from the valence-band top, the study from r²SCAN's energies, in the same gap, has (+1/0) at 0.61 eV; (0/−1) at 0.67 eV. Not all of that study's levels are settled.", "At a charge of +2, with one unpaired electron, its nearest S (at first 2.22 Å away) moves about 0.2 Å outwards, and its 3 nearest Fe (at first 2.28 Å away) move about 0.05 Å outwards. At a charge of −1, with two unpaired electrons, its nearest S (at first 2.22 Å away) moves about 0.15 Å inwards, and its 3 nearest Fe (at first 2.28 Å away) move about 0.05 Å outwards.", "At a charge of +2, HSE06 leaves a force of 2.0 eV/Å, net of any in the perfect cell, on an atom, so that state might gain up to some tenths of an eV by relaxing.", "At a charge of +2 and −1 the host's own atoms have taken moments in the hybrid, which the runs without spin lack. That can make it far too stable, so these levels and energies can't be trusted. This method has missed carriers that trap themselves on low-spin Co in its oxides, so it may miss one on Fe here, and a level near a band edge may in truth be deeper.", "These further numbers aren't settled. By HSE06's own states, at +3, +2, +1, 0, −1 and −2, (+2/−1) lies 0.55 eV below the conduction-band bottom, and (+2/+1) lies 2.42 eV inside the conduction band. A level so far inside a band says little of the defect, since one of its two states is then far from the lowest at its charge.", "The remaining notes are on the crystal's structure and ground state.", "The crystal lies 37 meV per atom above another structure of this formula, one from our own calculations in space group P2_1/c too but with its atoms arranged differently.", "At its size, the gap in r²SCAN is typically 20 to 40% too narrow, by our tests, and can be under half the real one."]}, "run_times": {"this_property": ["Our DFT code, r²SCAN single point (12 atoms, 72 k-points): 7 s on 4 vCPUs (AMD EPYC).", "Our DFT code, HSE06 single point with band energies (12 atoms, 96 k-points, bands at 4 k-points): 2.2 min on 16 vCPUs (AMD EPYC).", "Our DFT code, r²SCAN single point with band energies (12 atoms, 144 k-points, bands at 4 k-points): 12 s on 4 vCPUs (AMD EPYC).", "Our DFT code, r²SCAN DFPT Γ-point phonons, permittivity and Born charges with their ground state (12 atoms, 150 k-points, further k-points of its own for the field's response): 37 s on 16 vCPUs (AMD EPYC).", "pydefect, finite-size charge corrections, 31 runs: 2 to 3 s each on 4 vCPUs (AMD EPYC), summing to 70 s.", "Its runs, timed or not, include those on the perfect crystal, and the semilocal search for the defect's structures."]}}